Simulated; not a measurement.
{"formula": "CuMnFeO4", "space_group": "P4_122", "property": "band gap", "method": {"name": "HSE06, without phonons or spin–orbit coupling", "program": "dft", "known_error": "In our tests on 44 magnetic insulators of 3d metals, HSE06 missed the measured gap, mostly an edge of absorption, by 0.7 eV on average, and was usually too wide."}, "notes": ["The least direct gap is taken within one spin.", "HSE06's band edges were sought on its k-mesh, at points where the ground state's bands lie at or near their edges, and where its own levels pointed to a narrower gap. So a place that symmetry doesn't fix is usually taken from those bands, and is only rough.", "HSE06 can hold up moments and open a false gap in a compound that is really a metal, as many with one d electron or a mixed valence are.", "Coordinates of k are in the reciprocal axes of the conventional cell.", "The remaining notes are on the crystal's structure and ground state.", "r²SCAN binds monovalent Cu in oxides too weakly against divalent Cu and the metal, by about 0.1 eV for each Cu atom in our test against measurement. So it makes Cu₂O unstable against CuO and Cu, though the real one is stable.", "r²SCAN+U can choose the wrong magnetic order, or give one to a crystal that really has none."], "structure": {"cell": {"a": 5.918, "c": 8.353}, "sites": [["Cu", "4c", 0.25, 0.25, 0.375], ["Mn", "4a", 0, 0.2469, 0], ["Fe", "4b", 0.5, 0.2469, 0], ["O", "8d", 0.0194, 0.24, 0.7667], ["O", "8d", 0.2399, 0.469, 0.9928]], "relaxed_in": "r²SCAN+U (U = 1.7 eV on Mn and 2.5 eV on Fe)", "starting_structure": "a calculated one from the Open Quantum Materials Database"}, "values": {"band_gap_eV": 0.72, "gap_type": "indirect, but nearly direct", "valence_top_at": "Γ", "conduction_bottom_at": "near k = (0, 0, 0.29)", "least_direct_gap_eV": 0.74, "least_direct_gap_at": "Γ", "sizes_of_the_largest_moments_within_atomic_spheres_μB": {"Fe": 4.0, "Mn": 2.92, "O": 0.24, "Cu": 0.22}}, "ground_state": {"method": "r²SCAN+U", "program": "dft", "energy_above_hull_meV_per_atom": 43, "band_gap_eV": 0.11, "magnetic_order": "ferrimagnetic"}, "notes_on_the_results": {"notes": ["At their nearest, the two edges' k-points lie 0.22 Å⁻¹ apart.", "Both edges belong to the minority spin."]}, "run_times": {"this_property": ["HSE06 single point with band energies, 3 runs (28 atoms, 32 k-points, spin-polarised): from 1.9 min (bands at 3 k-points) to 2.4 min (bands at 4 k-points) on 16 vCPUs (AMD EPYC), summing to 6.1 min.", "PBEsol+U single point, 6 runs (28 atoms, 8 k-points, spin-polarised): 11 to 16 s each on 4 vCPUs (AMD EPYC), summing to 78 s.", "PBEsol+U search for the lowest filling of the orbitals (28 atoms, 8 k-points, spin-polarised, light settings): 15 s on 4 vCPUs (AMD EPYC).", "Together these used 1.7 vCPU-hours."]}}